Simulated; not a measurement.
{"formula": "Li2ZnGeO4", "space_group": "Pmn2_1", "property": "elastic stiffness", "method": {"name": "r²SCAN, from the stresses under strains of about 1% with the atoms relaxed, at 0 K", "program": "dft", "known_error": "In our tests of r²SCAN on semiconductors and insulators without moments, the bulk modulus was typically 6% from the measured one (167 crystals), and the shear modulus 4%, mostly too high (57)."}, "notes": ["The constants are the independent ones, in Voigt's notation, with x along a and y in the plane of a and b.", "The first three moduli are a polycrystal's, as Hill's means of Reuss's and Voigt's bounds, and they give the sound speeds and the Debye temperature. The hydrostatic bulk modulus is a single crystal's, in the limit of zero pressure. The minimum conductivity is Cahill's estimate of what vibrations alone would carry in the same solid fully disordered, at high temperature, and isn't the crystal's.", "An elastically stable crystal can still have unstable vibrations.", "The remaining notes are on the crystal's structure and ground state.", "The gap in r²SCAN is typically 20 to 30% too narrow, by our tests."], "values": {"bulk_modulus_GPa": 95.5, "shear_modulus_GPa": 46.4, "young_modulus_GPa": 120, "poisson_ratio": 0.29, "elastically_stable": true, "elastic_constants_GPa": {"C11": 211, "C12": 68.3, "C13": 59.6, "C22": 142, "C23": 51.6, "C33": 163, "C44": 41.0, "C55": 42.7, "C66": 40.5}, "density_g_per_cm3": 4.19, "hydrostatic_bulk_modulus_GPa": 93.9, "bulk_modulus_bounds_GPa": [93.9, 97.2], "shear_modulus_bounds_GPa": [45.7, 47.2], "universal_anisotropy_index": 0.21, "bulk_over_shear_modulus": 2.06, "young_moduli_along_x_y_z_GPa": [170, 112, 137], "linear_compressibilities_along_x_y_z_per_TPa": [2.15, 4.6, 3.9], "longitudinal_sound_speed_km_per_s": 6.13, "transverse_sound_speed_km_per_s": 3.33, "mean_sound_speed_km_per_s": 3.71, "debye_temperature_K": 502, "minimum_lattice_thermal_conductivity_W_per_m_K": 1.5}, "structure": {"cell": {"a": 6.229, "b": 5.466, "c": 5.024}, "sites": [["Li", "4b", 0.2491, 0.1663, 0], ["Zn", "2a", 0, 0.3329, 0.4984], ["Ge", "2a", 0, 0.6701, 0.9941], ["O", "2a", 0, 0.3643, 0.1062], ["O", "2a", 0, 0.6699, 0.6437], ["O", "4b", 0.2307, 0.8248, 0.1091]], "relaxed_in": "r²SCAN", "starting_structure": "a calculated one from the Materials Cloud three-dimensional crystals database, as copied in the data set Massive Atomic Diversity"}, "ground_state": {"method": "r²SCAN", "program": "dft", "energy_above_hull_meV_per_atom": 0, "magnetic_order": "none"}, "run_times": {"this_property": ["r²SCAN relaxation in a fixed cell for the elastic constants, 7 runs (16 atoms, 120 k-points): from 7 s (2 steps) to 31 s (5 steps) on 16 vCPUs (AMD EPYC), summing to 2.2 min."]}}